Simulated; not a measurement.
{"formula": "Ca2AgOsO6", "space_group": "R3", "property": "a calculation that gave no result", "of": {"calculation": "magnetocrystalline anisotropy", "settings": {"functional": "r2SCAN", "self-consistent": false}}, "method": {"name": "magnetocrystalline anisotropy, for the crystal as relaxed in r²SCAN", "program": "dft"}, "notes": ["The remaining notes are on the crystal's structure and ground state.", "Without a U, r²SCAN can turn an insulating oxide or halide with moments into a metal.", "The magnetic orders were compared without spin–orbit coupling, which is strong on Os, and can change which is lowest.", "r²SCAN can give a metal moments that are too large, or that the real one lacks, and can choose the wrong order."], "caution": "The crystal's structure or ground state is in some doubt; see the notes after the results.", "structure": {"cell": {"a": 5.663, "c": 14.472}, "sites": [["Ag", "3a", 0, 0, 0], ["Ca", "3a", 0, 0, 0.2287], ["Ca", "3a", 0, 0, 0.7385], ["Os", "3a", 0, 0, 0.527], ["O", "9b", 0.0713, 0.3676, 0.1275], ["O", "9b", 0.0655, 0.6581, 0.2781]], "relaxed_in": "r²SCAN", "starting_structure": "a calculated one from the Alexandria database"}, "ground_state": {"method": "r²SCAN", "program": "dft", "energy_above_hull_meV_per_atom": 14, "magnetic_order": "ferromagnetic"}, "notes_on_the_results": {"notes": ["The anisotropy is not settled, since the spins' response to spin–orbit coupling could not be solved.", "The remaining notes are on the crystal's structure and ground state.", "The crystal's relaxation moved far from the starting structure.", "The Os ions lie on a symmetry axis and, by a rough count from the net moment, may have their d level partly filled. Uniform strains that split it led to no clearly lower state, but no run started from a Jahn–Teller distortion that alternates from ion to ion. So r²SCAN could have missed a gap that needs such a distortion, or an order of the orbitals or charges."]}, "run_times": {"this_calculation": ["r²SCAN single point with force-theorem magnetic anisotropy, stopped by an error (10 atoms, 7×7×7 k-mesh, spin-polarised): 60 s on 16 vCPUs (Intel Xeon)."]}}